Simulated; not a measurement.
{"formula": "BaSc2S4", "space_group": "Pnma", "property": "phonon spectrum", "method": {"name": "harmonic phonons by finite displacements in r²SCAN", "program": "The DFT code for the forces and phonopy 4.13 for the interpolation, with our own scripts for the force constants and sums", "known_error": "In our tests of r²SCAN on insulators without moments, the highest optical frequency at Γ, without any longitudinal shift, was typically 1.3% from the measured one (91 crystals) and the entropy at 298 K 1.2% (62), with nine in ten within about 6 and 4%, but one soft polar mode was 30% too low."}, "notes": ["The force constants are from frozen waves at 8 distinct wavevectors, on a superlattice that is at least 7 Å across.", "The LO–TO splitting is from Born charges and ε∞ found by perturbation theory with r²SCAN.", "The optical frequencies at Γ are without the shift of the longitudinal modes.", "On a superlattice under 10 Å across the displacements may be off by 5% or more, since it has few of the long waves on which they rest.", "The sums over the modes are given whether or not the crystal survives to each temperature, and leave out anharmonicity and thermal expansion.", "An instability between the calculated wavevectors could be missed, as could a weak one to a uniform strain.", "The Debye temperature is that of a Debye spectrum with the same mean frequency, and can lie far from the usual one, which rests on the sound waves.", "The dispersion's lines are in the reciprocal axes of the conventional cell, and run from Γ up to the wave that doubles the primitive cell. A point with * is interpolated, which is least sure for the lowest branches, and can make a real mode imaginary. At ζ = 0 the longitudinal modes have their shift for that direction. On a superlattice under 10 Å across, a low mode with * can be off by half or more, as one was in our test of HfVGe.", "Wavevectors q are in the reciprocal axes of the conventional cell.", "The remaining notes are on the crystal's structure and ground state.", "The gap in r²SCAN is typically 20 to 30% too narrow, by our tests."], "structure": {"cell": {"a": 11.963, "b": 3.841, "c": 13.92}, "sites": [["Ba", "4c", 0.2404, 0.25, 0.1651], ["Sc", "4c", 0.0626, 0.25, 0.3929], ["Sc", "4c", 0.0776, 0.25, 0.9002], ["S", "4c", 0.0794, 0.25, 0.5746], ["S", "4c", 0.295, 0.25, 0.8503], ["S", "4c", 0.3824, 0.25, 0.5221], ["S", "4c", 0.475, 0.25, 0.2836]], "relaxed_in": "r²SCAN", "starting_structure": "a calculated one from the Alexandria database"}, "values": {"has_imaginary_modes": false, "highest_frequency_cm-1": 379, "optical_frequencies_at_gamma_cm-1": [60, 64, 65, 71, 71, 74, 79, 84, 85, 92, 98, 99, 100, 103, 105, 106, 113, 118, 120, 124, 127, 127, 128, 142, 149, 150, 166, 167, 171, 175, 179, 182, 184, 189, 189, 198, 203, 204, 205, 205, 207, 210, 213, 213, 215, 216, 217, 218, 228, 229, 233, 234, 234, 240, 241, 242, 244, 244, 244, 245, 245, 255, 259, 260, 265, 275, 279, 288, 295, 297, 311, 317, 318, 321, 326, 333, 338, 340, 349, 356, 369], "highest_longitudinal_frequency_at_gamma_cm-1": 379, "frequencies_at_zone_boundary_cm-1": {"q = (0, 0, 1/2)": [37, 37, 41, 41, 65, 65, 68, 68, 74, 74, 85, 85, 92, 92, 99, 99, 107, 107, 111, 111, 117, 117, 124, 124, 130, 130, 145, 145, 151, 151, 166, 166, 177, 177, 189, 189, 196, 196, 204, 204, 205, 205, 210, 210, 213, 213, 215, 215, 216, 216, 223, 223, 229, 229, 234, 234, 240, 240, 241, 241, 244, 244, 246, 246, 253, 253, 270, 270, 286, 286, 294, 294, 309, 309, 325, 325, 331, 331, 341, 341, 346, 346, 374, 374], "q = (1/2, 0, 0)": [42, 42, 45, 45, 66, 66, 70, 70, 75, 75, 81, 81, 93, 93, 96, 96, 98, 98, 115, 115, 116, 116, 123, 123, 134, 134, 148, 148, 161, 161, 166, 166, 177, 177, 178, 178, 186, 186, 204, 204, 204, 204, 205, 205, 212, 212, 213, 213, 217, 217, 229, 229, 229, 229, 234, 234, 241, 241, 244, 244, 244, 244, 254, 254, 255, 255, 269, 269, 288, 288, 301, 301, 306, 306, 314, 314, 326, 326, 341, 341, 355, 355, 365, 365], "q = (1/2, 0, 1/2)": [52, 52, 53, 53, 56, 56, 59, 59, 87, 87, 88, 88, 95, 95, 95, 95, 103, 103, 114, 114, 118, 118, 121, 121, 125, 125, 133, 133, 166, 166, 169, 169, 170, 170, 173, 173, 202, 202, 204, 204, 205, 205, 205, 205, 215, 215, 216, 216, 216, 216, 219, 219, 230, 230, 233, 233, 241, 241, 244, 244, 244, 244, 248, 248, 265, 265, 270, 270, 289, 289, 299, 299, 307, 307, 311, 311, 332, 332, 340, 340, 359, 359, 364, 364], "q = (0, 1/2, 1/2)": [79, 79, 81, 81, 84, 84, 92, 92, 107, 107, 108, 108, 136, 136, 139, 139, 142, 142, 146, 146, 151, 151, 153, 153, 156, 156, 165, 165, 172, 172, 174, 174, 184, 184, 187, 187, 207, 207, 210, 210, 216, 216, 221, 221, 223, 223, 228, 228, 230, 230, 234, 234, 239, 239, 241, 241, 242, 242, 248, 248, 259, 259, 260, 260, 264, 264, 265, 265, 284, 284, 284, 284, 290, 290, 296, 296, 299, 299, 304, 304, 316, 316, 320, 320], "q = (0, 1/2, 0)": [79, 79, 81, 81, 84, 84, 92, 92, 105, 105, 109, 109, 136, 136, 139, 139, 146, 146, 146, 146, 152, 152, 154, 154, 160, 160, 160, 160, 171, 171, 176, 176, 184, 184, 187, 187, 206, 206, 212, 212, 216, 216, 220, 220, 223, 223, 228, 228, 230, 230, 231, 231, 239, 239, 240, 240, 242, 242, 246, 246, 257, 257, 260, 260, 262, 262, 268, 268, 282, 282, 290, 290, 291, 291, 295, 295, 300, 300, 303, 303, 316, 316, 319, 319], "q = (1/2, 1/2, 0)": [79, 79, 79, 79, 88, 88, 88, 88, 107, 107, 107, 107, 139, 139, 139, 139, 146, 146, 146, 146, 151, 151, 151, 151, 159, 159, 159, 159, 174, 174, 174, 174, 186, 186, 186, 186, 211, 211, 211, 211, 217, 217, 217, 217, 226, 226, 226, 226, 232, 232, 232, 232, 238, 238, 238, 238, 247, 247, 247, 247, 255, 255, 255, 255, 263, 263, 263, 263, 284, 284, 284, 284, 293, 293, 293, 293, 306, 306, 306, 306, 318, 318, 318, 318], "q = (1/2, 1/2, 1/2)": [79, 79, 79, 79, 88, 88, 88, 88, 108, 108, 108, 108, 136, 136, 136, 136, 147, 147, 147, 147, 150, 150, 150, 150, 161, 161, 161, 161, 173, 173, 173, 173, 186, 186, 186, 186, 212, 212, 212, 212, 217, 217, 217, 217, 225, 225, 225, 225, 232, 232, 232, 232, 242, 242, 242, 242, 247, 247, 247, 247, 254, 254, 254, 254, 264, 264, 264, 264, 282, 282, 282, 282, 289, 289, 289, 289, 308, 308, 308, 308, 318, 318, 318, 318]}, "dispersion_cm-1": {"(ζ, 0, 0)": {"ζ = 0": [0, 0, 0, 60, 64, 65, 71, 71, 74, 79, 84, 85, 92, 98, 99, 100, 103, 105, 106, 113, 118, 120, 124, 127, 128, 128, 149, 150, 150, 166, 167, 171, 175, 179, 182, 185, 189, 197, 200, 203, 204, 205, 205, 207, 210, 213, 213, 215, 216, 217, 218, 228, 229, 233, 234, 234, 240, 241, 243, 244, 244, 245, 245, 253, 255, 259, 265, 265, 275, 288, 295, 297, 311, 317, 318, 321, 325, 333, 338, 340, 349, 356, 359, 371], "ζ = 1/4*": [22, 23, 40, 56, 63, 66, 67, 68, 71, 75, 87, 90, 93, 96, 96, 97, 99, 103, 111, 115, 117, 120, 121, 126, 132, 134, 139, 148, 162, 165, 168, 170, 173, 178, 179, 185, 186, 188, 200, 204, 204, 205, 205, 207, 212, 213, 213, 213, 217, 218, 222, 229, 229, 232, 234, 234, 240, 241, 243, 244, 244, 244, 251, 253, 255, 257, 267, 267, 282, 288, 294, 299, 310, 314, 316, 316, 325, 329, 340, 341, 352, 358, 359, 370], "ζ = 1/2": [42, 42, 45, 45, 66, 66, 70, 70, 75, 75, 81, 81, 93, 93, 96, 96, 98, 98, 115, 115, 116, 116, 123, 123, 134, 134, 148, 148, 161, 161, 166, 166, 177, 177, 178, 178, 186, 186, 204, 204, 204, 204, 205, 205, 212, 212, 213, 213, 217, 217, 229, 229, 229, 229, 234, 234, 241, 241, 244, 244, 244, 244, 254, 254, 255, 255, 269, 269, 288, 288, 301, 301, 306, 306, 314, 314, 326, 326, 341, 341, 355, 355, 365, 365]}, "(0, ζ, 0)": {"ζ = 0": [0, 0, 0, 60, 64, 65, 71, 71, 74, 79, 84, 85, 92, 98, 99, 100, 103, 105, 106, 113, 118, 120, 124, 127, 127, 128, 142, 149, 150, 166, 167, 171, 175, 179, 182, 185, 189, 189, 198, 204, 205, 205, 207, 207, 210, 213, 215, 216, 217, 218, 220, 228, 231, 233, 234, 240, 241, 243, 243, 244, 244, 245, 245, 255, 259, 261, 265, 275, 279, 288, 295, 297, 311, 317, 318, 321, 326, 333, 338, 340, 349, 356, 368, 369], "ζ = 1/4*": [65, 66, 73, 76, 77, 81, 83, 87, 89, 93, 98, 99, 112, 115, 119, 122, 125, 126, 135, 136, 139, 143, 150, 153, 163, 163, 164, 171, 172, 174, 176, 180, 181, 187, 188, 188, 191, 194, 195, 198, 201, 202, 202, 211, 212, 221, 221, 224, 227, 230, 231, 234, 234, 240, 241, 243, 246, 246, 249, 255, 256, 259, 260, 263, 263, 268, 269, 269, 270, 280, 289, 293, 294, 298, 302, 303, 306, 311, 314, 314, 318, 322, 334, 348], "ζ = 1/2": [79, 79, 81, 81, 84, 84, 92, 92, 105, 105, 109, 109, 136, 136, 139, 139, 146, 146, 146, 146, 152, 152, 154, 154, 160, 160, 160, 160, 171, 171, 176, 176, 184, 184, 187, 187, 206, 206, 212, 212, 216, 216, 220, 220, 223, 223, 228, 228, 230, 230, 231, 231, 239, 239, 240, 240, 242, 242, 246, 246, 257, 257, 260, 260, 262, 262, 268, 268, 282, 282, 290, 290, 291, 291, 295, 295, 300, 300, 303, 303, 316, 316, 319, 319]}, "(0, 0, ζ)": {"ζ = 0": [0, 0, 0, 60, 64, 65, 71, 71, 74, 79, 84, 85, 92, 98, 99, 100, 103, 105, 106, 113, 118, 120, 127, 127, 128, 131, 142, 149, 150, 166, 169, 175, 176, 179, 182, 185, 189, 189, 198, 203, 204, 205, 205, 207, 213, 213, 215, 216, 217, 218, 219, 228, 229, 233, 234, 234, 240, 241, 243, 243, 244, 244, 245, 248, 255, 259, 261, 274, 279, 288, 295, 297, 306, 317, 318, 321, 326, 333, 338, 340, 349, 353, 369, 379], "ζ = 1/4*": [19, 21, 34, 55, 56, 62, 72, 73, 74, 81, 81, 86, 91, 98, 98, 100, 102, 107, 108, 114, 118, 118, 121, 126, 130, 131, 142, 149, 149, 161, 165, 170, 173, 181, 186, 189, 192, 194, 202, 203, 204, 205, 205, 208, 214, 214, 215, 216, 216, 217, 219, 229, 229, 229, 234, 234, 240, 241, 242, 243, 244, 244, 245, 247, 254, 254, 265, 273, 283, 286, 294, 296, 307, 315, 320, 324, 326, 336, 339, 340, 347, 351, 371, 377], "ζ = 1/2": [37, 37, 41, 41, 65, 65, 68, 68, 74, 74, 85, 85, 92, 92, 99, 99, 107, 107, 111, 111, 117, 117, 124, 124, 130, 130, 145, 145, 151, 151, 166, 166, 177, 177, 189, 189, 196, 196, 204, 204, 205, 205, 210, 210, 213, 213, 215, 215, 216, 216, 223, 223, 229, 229, 234, 234, 240, 240, 241, 241, 244, 244, 246, 246, 253, 253, 270, 270, 286, 286, 294, 294, 309, 309, 325, 325, 331, 331, 341, 341, 346, 346, 374, 374]}}, "density_of_states": {"bin_width_cm-1": 20, "percent_of_modes": [0, 0, 1, 5, 6, 5, 7, 5, 8, 7, 9, 9, 12, 7, 6, 6, 4, 2, 0]}, "mean_frequency_cm-1": 202, "mean_frequency_by_element_cm-1": {"Ba": 97, "Sc": 203, "S": 227}, "debye_temperature_of_the_mean_frequency_K": 387, "widest_gap_cm-1": 0, "zero_point_energy_meV_per_atom": 37.5, "vibrational_free_energy_meV_per_atom": {"50 K": 37, "100 K": 35, "200 K": 20, "298 K": -6, "600 K": -125, "1000 K": -343}, "vibrational_entropy_J_per_K_mol_atoms": {"50 K": 2.1, "100 K": 8.3, "200 K": 20.3, "298 K": 29.0, "600 K": 45.6, "1000 K": 58.2}, "isochoric_heat_capacity_J_per_K_mol_atoms": {"50 K": 4.9, "100 K": 13.3, "200 K": 20.7, "298 K": 22.8, "600 K": 24.4, "1000 K": 24.7}, "isochoric_specific_heat_at_298_K_J_per_g_K": 0.45, "mean_on_site_force_constant_N_per_m": {"Ba": 87, "Sc": 123, "S": 105}, "rms_displacement_along_one_axis_at_298_K_Å": {"Ba": 0.089, "Sc": 0.085, "S": 0.086}, "rms_displacement_along_one_axis_at_0_K_Å": {"Ba": 0.038, "Sc": 0.047, "S": 0.051}, "rms_displacement_by_axis_at_298_K_Å": {"Ba": {"a": 0.087, "b": 0.083, "c": 0.096}, "Sc": {"a": 0.088, "b": 0.083, "c": 0.085}, "S": {"a": 0.086, "b": 0.082, "c": 0.089}}}, "ground_state": {"method": "r²SCAN", "program": "dft", "energy_above_hull_meV_per_atom": 0, "magnetic_order": "none"}, "notes_on_the_results": {"notes": ["The zone's boundary is listed only where a wave doubles the cell. The softest mode there has 43% of its kinetic energy on Ba, 33% on S and 24% on Sc, and moves the atoms mostly along a.", "The spectrum has no gap wider than 6 cm⁻¹."]}, "run_times": {"this_property": ["r²SCAN single point, 115 runs: from 16 s (28 atoms, 48 k-points) to 72 s (56 atoms, 24 k-points) on 16 vCPUs (AMD EPYC), summing to 84 min.", "r²SCAN DFPT permittivity and Born charges with their ground state (28 atoms, 24 k-points, further k-points of its own for the field's response): 57 s on 16 vCPUs (AMD EPYC).", "phonopy, phonon spectrum and thermal properties from given force constants (28 atoms): 4 s on 4 vCPUs (AMD EPYC).", "phonopy, phonon density of states from given force constants (28 atoms): 2 s on 4 vCPUs (AMD EPYC).", "phonopy, phonon dispersion from given force constants (28 atoms): 2 s on 4 vCPUs (AMD EPYC).", "Together these used 23 vCPU-hours."]}}